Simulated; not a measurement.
{"formula": "C16H13BrO2S", "space_group": "P-1", "property": "electric field gradients and quadrupole couplings", "method": {"name": "r²SCAN+rVV10", "program": "dft", "known_error": "In our tests on 74 crystals, 83 quadrupole couplings of various elements lay typically 10% from the measured ones, and within 25% four times in five, though small ones can be far off."}, "notes": ["The gradients are for atoms at rest. Vzz is the tensor's principal value of largest size. A coupling is the size of eQVzz/h, for the isotope's tabulated quadrupole moment Q (Stone, IAEA, INDC(NDS)-0833, 2021). A site's number counts its element's sites in the structure's order.", "Our tests had no ²H. Where water or a CH₃, NH₃ or NH₄ group turns, a measured coupling is an average, and can be far smaller.", "The remaining notes are on the crystal's structure and ground state.", "In a crystal of molecules, the gap in r²SCAN+rVV10 was typically 35 to 45% narrower than by G₀W₀ in our tests."], "caution": "Some of these results are doubtful; see the notes after them.", "values": {"sites": {"C1": {"Vzz_1e21_V_per_m2": -3.45, "asymmetry": 0.61}, "C2": {"Vzz_1e21_V_per_m2": 3.12, "asymmetry": 0.23}, "C3": {"Vzz_1e21_V_per_m2": 2.82, "asymmetry": 0.16}, "C4": {"Vzz_1e21_V_per_m2": 1.85, "asymmetry": 0.9}, "C5": {"Vzz_1e21_V_per_m2": 1.08, "asymmetry": 0.48}, "C6": {"Vzz_1e21_V_per_m2": 1.85, "asymmetry": 0.65}, "C7": {"Vzz_1e21_V_per_m2": 2.15, "asymmetry": 0.36}, "C8": {"Vzz_1e21_V_per_m2": 3.29, "asymmetry": 0.27}, "C9": {"Vzz_1e21_V_per_m2": 2.7, "asymmetry": 0.32}, "C10": {"Vzz_1e21_V_per_m2": -3.45, "asymmetry": 0.71}, "C11": {"Vzz_1e21_V_per_m2": 0.62, "asymmetry": 0.32}, "C12": {"Vzz_1e21_V_per_m2": -3.23, "asymmetry": 0.84}, "C13": {"Vzz_1e21_V_per_m2": 2.9, "asymmetry": 0.03}, "C14": {"Vzz_1e21_V_per_m2": 2.06, "asymmetry": 0.16}, "C15": {"Vzz_1e21_V_per_m2": 2.28, "asymmetry": 0.16}, "C16": {"Vzz_1e21_V_per_m2": 2.28, "asymmetry": 0.26}, "H1": {"Vzz_1e21_V_per_m2": 2.88, "asymmetry": 0.06, "isotope": "2H", "quadrupole_coupling_size_MHz": 0.199, "highest_NQR_line_MHz": 0.152}, "H2": {"Vzz_1e21_V_per_m2": 2.86, "asymmetry": 0.07, "isotope": "2H", "quadrupole_coupling_size_MHz": 0.198, "highest_NQR_line_MHz": 0.152}, "H3": {"Vzz_1e21_V_per_m2": 2.75, "asymmetry": 0.07, "isotope": "2H", "quadrupole_coupling_size_MHz": 0.19, "highest_NQR_line_MHz": 0.146}, "H4": {"Vzz_1e21_V_per_m2": 2.83, "asymmetry": 0.05, "isotope": "2H", "quadrupole_coupling_size_MHz": 0.196, "highest_NQR_line_MHz": 0.149}, "H5": {"Vzz_1e21_V_per_m2": 2.82, "asymmetry": 0.03, "isotope": "2H", "quadrupole_coupling_size_MHz": 0.195, "highest_NQR_line_MHz": 0.148}, "H6": {"Vzz_1e21_V_per_m2": 2.91, "asymmetry": 0.08, "isotope": "2H", "quadrupole_coupling_size_MHz": 0.201, "highest_NQR_line_MHz": 0.155}, "H7": {"Vzz_1e21_V_per_m2": 2.77, "asymmetry": 0.03, "isotope": "2H", "quadrupole_coupling_size_MHz": 0.191, "highest_NQR_line_MHz": 0.145}, "H8": {"Vzz_1e21_V_per_m2": 2.77, "asymmetry": 0.04, "isotope": "2H", "quadrupole_coupling_size_MHz": 0.192, "highest_NQR_line_MHz": 0.146}, "H9": {"Vzz_1e21_V_per_m2": 2.79, "asymmetry": 0.04, "isotope": "2H", "quadrupole_coupling_size_MHz": 0.193, "highest_NQR_line_MHz": 0.146}, "H10": {"Vzz_1e21_V_per_m2": 2.78, "asymmetry": 0.06, "isotope": "2H", "quadrupole_coupling_size_MHz": 0.192, "highest_NQR_line_MHz": 0.147}, "H11": {"Vzz_1e21_V_per_m2": 2.75, "asymmetry": 0.04, "isotope": "2H", "quadrupole_coupling_size_MHz": 0.19, "highest_NQR_line_MHz": 0.144}, "H12": {"Vzz_1e21_V_per_m2": 2.92, "asymmetry": 0.08, "isotope": "2H", "quadrupole_coupling_size_MHz": 0.202, "highest_NQR_line_MHz": 0.155}, "H13": {"Vzz_1e21_V_per_m2": 2.89, "asymmetry": 0.08, "isotope": "2H", "quadrupole_coupling_size_MHz": 0.2, "highest_NQR_line_MHz": 0.154}, "O1": {"Vzz_1e21_V_per_m2": 14.4, "asymmetry": 0.36, "isotope": "17O", "quadrupole_coupling_size_MHz": 8.92, "highest_NQR_line_MHz": 2.61}, "O2": {"Vzz_1e21_V_per_m2": 16.5, "asymmetry": 0.27, "isotope": "17O", "quadrupole_coupling_size_MHz": 10.2, "highest_NQR_line_MHz": 3.03}, "S": {"Vzz_1e21_V_per_m2": -19.4, "asymmetry": 0.21, "isotope": "33S", "quadrupole_coupling_size_MHz": 32.6, "highest_NQR_line_MHz": 16.4}, "Br": {"Vzz_1e21_V_per_m2": 74.0, "asymmetry": 0.09, "Vzz_axis": "towards a neighbouring C", "isotope": "79Br", "quadrupole_coupling_size_MHz": 553, "highest_NQR_line_MHz": 277}}}, "structure": {"cell": {"a": 8.243, "b": 7.676, "c": 11.205, "alpha": 90.42, "beta": 95.88, "gamma": 110.31}, "sites": [["C", "2i", -0.0021, 0.2518, 0.476], ["C", "2i", 0.0212, 0.2438, 0.259], ["C", "2i", 0.0454, 0.8308, 0.8559], ["C", "2i", 0.0725, 0.8263, 0.6438], ["C", "2i", 0.0729, 0.7425, 0.4188], ["C", "2i", 0.0686, 0.353, 0.6713], ["C", "2i", 0.0853, 0.4031, 0.7933], ["C", "2i", 0.2054, 0.9754, 0.8785], ["C", "2i", 0.2328, 0.9725, 0.6658], ["C", "2i", 0.2179, 0.4016, 0.6111], ["C", "2i", 0.2732, 0.0538, 1.0036], ["C", "2i", 0.252, 0.501, 0.8469], ["C", "2i", 0.2985, 0.0451, 0.7815], ["C", "2i", 0.3196, 0.0283, 0.3326], ["C", "2i", 0.3839, 0.4979, 0.6645], ["C", "2i", 0.3995, 0.5489, 0.7856], ["H", "2i", 0.0267, 0.6285, 0.1572], ["H", "2i", 0.0269, 0.227, 0.0695], ["H", "2i", 0.1431, 0.3602, 0.2738], ["H", "2i", 0.1778, 0.989, 0.0652], ["H", "2i", 0.2221, 1.003, 0.255], ["H", "2i", 0.3048, 0.034, 0.5918], ["H", "2i", 0.3013, 0.2038, 1.0085], ["H", "2i", 0.3006, 0.1233, 0.398], ["H", "2i", 0.3942, 0.0313, 0.035], ["H", "2i", 0.422, 0.1597, 0.7955], ["H", "2i", 0.4511, 0.0831, 0.3065], ["H", "2i", 0.4735, 0.3765, 0.1673], ["H", "2i", 0.5027, 0.4713, 0.3836], ["O", "2i", 0.1757, 0.3388, 0.4937], ["O", "2i", 0.3126, 0.6839, 0.3033], ["S", "2i", 0.2966, 0.81, 0.4005], ["Br", "2i", 0.2828, 0.5772, 0.0126]], "relaxed_in": "r²SCAN+rVV10", "starting_structure": "a measured one from the Crystallography Open Database"}, "ground_state": {"method": "r²SCAN+rVV10", "program": "dft", "energy_above_hull_meV_per_atom": 220, "magnetic_order": "none"}, "notes_on_the_results": {"notes": ["By Löwdin's projections, Br's p orbital along the axis of Vzz holds 1.20 electrons, and the two across it 1.94 each on average. These counts move charge from anions to cations, so they compare only between sites with like neighbours, and to about 0.03 electron. In our tests such counts followed large changes of a gradient, but not always those of about 10%.", "Where the asymmetry is near 1, Vzz's sign and axis say little.", "The remaining notes are on the crystal's structure and ground state.", "Its volume ends 6% smaller than in the measured structure from which it began. The calculation leaves out thermal and zero-point expansion."]}, "run_times": {"this_property": ["r²SCAN+rVV10 single point with electric field gradients (66 atoms, 60 k-points): 54 s on 16 vCPUs (Intel Xeon).", "r²SCAN+rVV10 single point (66 atoms, 60 k-points): 65 s on 16 vCPUs (Intel Xeon).", "Together these used 32 vCPU-minutes."]}}